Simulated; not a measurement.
{"formula": "TaNiIrZn", "space_group": "I-4m2", "property": "relaxed structure and formation energy", "method": {"name": "r²SCAN", "program": "dft", "known_error": "On alloys and other crystals with few anions or none in our tests, it missed measured formation enthalpies by 0.05 eV per atom and volumes by 1.5% on average. Its competing phases and elements may have used any of our builds. Put on one zero, their energies agreed within 0.13 meV per atom in nine of ten, but about one magnetic run in fifty ended in another state."}, "notes": ["A learned potential took the relaxation's first steps, and DFT finished it. No distortion of lower symmetry was looked for, except any that an order of spins or orbitals brings, so the crystal may be unstable against one.", "The hull is built from a list of measured and predicted phases of these elements, in the same method. Most of those were relaxed by a learned potential and then loosely by DFT, which in a few left the potential's cell as it was.", "In our tests the cohesive energies of 22 transition metals missed by 0.4 eV per atom on average, and a compound carries its elements' errors in proportion.", "The states at the Fermi level are averaged over about 0.1 eV.", "The formation energy is relative to bcc Ta, ferromagnetic fcc Ni, fcc Ir and hcp Zn.", "Our list of phases has no other structure of this formula, so none was compared."], "values": {"formation_energy_eV_per_atom": -0.461, "energy_above_hull_meV_per_atom": 14, "cohesive_energy_eV_per_atom": 5.76, "band_gap_eV": 0.0, "states_at_fermi_level_per_eV_per_atom": 0.15, "unenhanced_sommerfeld_coefficient_mJ_per_K2_per_mol_of_atoms": 0.36, "density_g_per_cm3": 14.89, "volume_Å3_per_atom": 13.86, "magnetic_order": "none", "formation_energy_with_spin_orbit_eV_per_atom": -0.464, "band_gap_with_spin_orbit_eV": 0.0, "states_at_fermi_level_with_spin_orbit_per_eV_per_atom": null, "dimensions_of_bonding": 3, "is_polar": false, "nearest_neighbours_Å": {"Ni–Zn": 2.67, "Ta–Ir": 2.67, "Ta–Ni": 2.67}, "neighbours": {"Ta": "4 Ni at 2.67 Å, 4 Ir at 2.67 Å and 4 Zn at 2.76 Å [cuboctahedron]", "Ni": "4 Ta at 2.67 Å, 4 Zn at 2.67 Å and 4 Ir at 2.76 Å [cuboctahedron]", "Ir": "4 Ta at 2.67 Å, 4 Zn at 2.67 Å and 4 Ni at 2.76 Å [cuboctahedron]", "Zn": "4 Ni at 2.67 Å, 4 Ir at 2.67 Å and 4 Ta at 2.76 Å [cuboctahedron]"}, "shortest_distances_of_other_pairs_Å": {"Ta–Ta": 3.9, "Ni–Ni": 3.9, "Ir–Ir": 3.9, "Zn–Zn": 3.9}, "lowest_mixture_of_other_formulas": [{"formula": "TaIr2Zn", "space_group": "I4/mmm", "share_of_atoms": 0.429, "formation_energy_eV_per_atom": -0.64, "structure_is_from": "Alexandria"}, {"formula": "TaNi5Zn2", "space_group": "I4/mmm", "share_of_atoms": 0.286, "formation_energy_eV_per_atom": -0.304, "structure_is_from": "Alexandria"}, {"formula": "Ta3Ir", "space_group": "Pm-3n", "share_of_atoms": 0.143, "formation_energy_eV_per_atom": -0.542, "structure_is_by_analogy": true}, {"formula": "NiZn", "space_group": "P4/mmm", "share_of_atoms": 0.143, "formation_energy_eV_per_atom": -0.254, "structure_is_from": "the Materials Project"}], "energy_above_that_mixture_meV_per_atom": 14}, "structure": {"cell": {"a": 3.902, "c": 7.286}, "sites": [["Ta", "2a", 0, 0, 0], ["Ni", "2c", 0, 0.5, 0.25], ["Ir", "2d", 0, 0.5, 0.75], ["Zn", "2b", 0, 0, 0.5]], "relaxed_in": "r²SCAN", "before_relaxation": {"source": "a calculated one from the Alexandria database", "space_group": "I-4m2", "cell": {"a": 3.939, "c": 7.353}, "sites": [["Ta", "2a", 0, 0, 0], ["Ni", "2c", 0, 0.5, 0.25], ["Ir", "2d", 0, 0.5, 0.75], ["Zn", "2b", 0, 0, 0.5]]}}, "notes_on_the_results": {"notes": ["The values with spin–orbit coupling rest on a further run, with no atom moved. All the others leave it out. The states vary steeply with energy near the Fermi level, so their average can be far from the density at that level itself.", "No lower state came from starting with parallel or opposed spins.", "Its electrons could fill whole bands, but these overlap the next by at least 0.98 eV."]}, "run_times": {"relaxation_and_ground_state": ["The learned potential PET-OMat, first guess at the structure, which DFT may not use (4 atoms): 9 s on 4 vCPUs (AMD EPYC).", "r²SCAN single point, 8 runs: from 6 s (4 atoms, 600 k-points, light settings) to 29 s (8 atoms, 300 k-points, spin-polarised, light settings) on 4 vCPUs (AMD EPYC), summing to 1.9 min.", "r²SCAN relaxation (4 atoms, 800 k-points, 5 steps): 13 s on 4 vCPUs (AMD EPYC).", "r²SCAN relaxation (4 atoms, 3,888 k-points, 4 steps): 10 s on 16 vCPUs (AMD EPYC).", "r²SCAN single point with band energies (4 atoms, 800 k-points, bands at 301 k-points): 17 s on 4 vCPUs (AMD EPYC).", "r²SCAN single point with density of states (4 atoms, 15×15×15 k-mesh): 26 s on 4 vCPUs (AMD EPYC).", "r²SCAN+SOC single point with density of states (4 atoms, 15×15×15 k-mesh): 21 s on 16 vCPUs (AMD EPYC).", "Together these used 20 vCPU-minutes."]}}